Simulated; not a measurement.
{"formula": "Sr2AgAuBi2", "space_group": "P-6m2", "property": "relaxed structure and formation energy", "method": {"name": "r²SCAN+rVV10", "program": "dft"}, "notes": ["A learned potential took the relaxation's first steps, and DFT finished it. No distortion of lower symmetry was looked for, except any that an order of spins or orbitals brings, so the crystal may be unstable against one.", "The values with spin–orbit coupling rest on a further run, with no atom moved. All the others leave it out. In our tests on four compounds of Pb, formation energies lay 0.12 eV per atom below measured enthalpies on average without the coupling, and 0.03 below with it.", "The hull is built from a list of measured and predicted phases of these elements, in the same method. Most of those were relaxed by a learned potential and then loosely by DFT, which in a few left the potential's cell as it was.", "In our tests the cohesive energies of 22 transition metals missed by 0.4 eV per atom on average, and a compound carries its elements' errors in proportion.", "Without spin–orbit coupling, which lowers free atoms of Tl, Pb, Bi and Po, the cohesive energy is too high.", "The states at the Fermi level are averaged over about 0.1 eV.", "A label such as Bi1 counts that element's sites, in the structure's order.", "The formation energy is relative to fcc Sr (ferromagnetic in r²SCAN+rVV10, unlike the real metal; the moments lower that metal by about 8 meV per Sr atom), fcc Ag, fcc Au and rhombohedral Bi.", "Our list of phases has no other structure of this formula, so none was compared."], "structure": {"cell": {"a": 4.852, "c": 8.656}, "sites": [["Sr", "2g", 0, 0, 0.2511], ["Ag", "1c", "1/3", "2/3", 0], ["Au", "1f", "2/3", "1/3", 0.5], ["Bi", "1d", "1/3", "2/3", 0.5], ["Bi", "1e", "2/3", "1/3", 0]], "relaxed_in": "r²SCAN+rVV10", "before_relaxation": {"source": "a calculated one from the Open Quantum Materials Database", "space_group": "P-6m2", "cell": {"a": 4.906, "c": 8.64}, "sites": [["Sr", "2g", 0, 0, 0.2503], ["Ag", "1c", "1/3", "2/3", 0], ["Au", "1f", "2/3", "1/3", 0.5], ["Bi", "1d", "1/3", "2/3", 0.5], ["Bi", "1e", "2/3", "1/3", 0]]}}, "values": {"formation_energy_eV_per_atom": -0.771, "energy_above_hull_meV_per_atom": 1, "cohesive_energy_eV_per_atom": 3.43, "band_gap_eV": 0.0, "states_at_fermi_level_per_eV_per_atom": 0.04, "unenhanced_sommerfeld_coefficient_mJ_per_K2_per_mol_of_atoms": 0.09, "density_g_per_cm3": 8.45, "volume_Å3_per_atom": 29.41, "magnetic_order": "none", "formation_energy_with_spin_orbit_eV_per_atom": -0.75, "band_gap_with_spin_orbit_eV": 0.0, "states_at_fermi_level_with_spin_orbit_per_eV_per_atom": 0.02, "dimensions_of_bonding": 3, "is_polar": false, "nearest_neighbours_Å": {"Ag–Bi": 2.8, "Au–Bi": 2.8, "Sr–Bi": 3.53}, "neighbours": {"Sr": "6 Bi (3 at 3.53 and 3 at 3.55 Å), 3 Au at 3.53 Å and 3 Ag at 3.55 Å", "Ag": "3 Bi at 2.80 Å and 6 Sr at 3.55 Å", "Au": "3 Bi at 2.80 Å and 6 Sr at 3.53 Å", "Bi1": "3 Au at 2.80 Å and 6 Sr at 3.53 Å", "Bi2": "3 Ag at 2.80 Å and 6 Sr at 3.55 Å"}, "lowest_mixture_of_other_formulas": [{"formula": "SrAgBi", "space_group": "P6_3/mmc", "share_of_atoms": 0.5, "formation_energy_eV_per_atom": -0.714, "structure_is_from": "the Materials Project"}, {"formula": "SrAuBi", "space_group": "P6_3/mmc", "share_of_atoms": 0.5, "formation_energy_eV_per_atom": -0.83}], "energy_above_that_mixture_meV_per_atom": 1}, "notes_on_the_results": {"notes": ["No lower state came from starting with parallel spins.", "It has no gap, as the valence and conduction bands overlap, by at least 0.44 eV.", "With spin–orbit coupling any gap is at most 0.04 eV."], "on_the_method": {"known_error": "On compounds with a large volume per atom in our tests, it missed measured formation enthalpies by 0.06 eV per atom and volumes by 1.7% on average. Its competing phases and elements may have used any of our builds. Put on one zero, their energies agreed within 0.13 meV per atom in nine of ten, but about one magnetic run in fifty ended in another state."}}, "run_times": {"relaxation_and_ground_state": ["The learned potential PET-MAD, first guess at the structure, which DFT may not use (6 atoms): 12 s on 4 vCPUs (AMD EPYC).", "r²SCAN+rVV10 single point, 5 runs (6 atoms): from 7 s (256 k-points, light settings) to 20 s (600 k-points) on 4 vCPUs (AMD EPYC), summing to 71 s.", "r²SCAN+rVV10 relaxation (6 atoms, 320 k-points, 5 steps): 11 s on 16 vCPUs (AMD EPYC).", "r²SCAN+rVV10 single point with band energies, 2 runs (6 atoms, 320 k-points): 14 s (bands at 128 k-points) and 14 s (bands at 349 k-points) on 16 vCPUs (AMD EPYC).", "r²SCAN+rVV10 single point with band energies, 2 runs (6 atoms, 320 k-points): 11 s (bands at 9 k-points) and 11 s (bands at 6 k-points) on 4 vCPUs (AMD EPYC).", "r²SCAN+rVV10 single point with density of states (6 atoms, 144 k-points, 1,152-point k-mesh for the density of states): 16 s on 4 vCPUs (AMD EPYC).", "r²SCAN+rVV10+SOC single point with density of states (6 atoms, 144 k-points, 1,152-point k-mesh for the density of states): 47 s on 16 vCPUs (AMD EPYC).", "r²SCAN+rVV10+SOC single point with band energies, 2 runs (6 atoms, 144 k-points): 10 s (bands at 10 k-points) and 11 s (with a search for the band edges over many further k-points) on 16 vCPUs (AMD EPYC).", "Together these used 37 vCPU-minutes."]}}